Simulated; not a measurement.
{"formula": "BaCaSe2", "space_group": "R-3m", "property": "orbital make-up of the electronic states", "method": {"name": "r²SCAN+rVV10, with Löwdin's projections of the states", "program": "our DFT code", "known_error": "In our tests on 61 crystals, our DFT code and VASP agreed within 0.05 eV on a centre and 1 point on a share nine times in ten, but another choice of orbitals often changes a share by 10 to 60% of itself, and typically moves a centre by 0.1 eV, or by 0.3 for an early metal's d and 0.7 for a metal's p."}, "notes": ["Our DFT code projects the states on free atoms' orbitals, made orthogonal by Löwdin's method, and our own script averages over energy, so counts and shares are approximate.", "A shell's centre is the mean energy of the middle 80% of its filled states, over all its element's atoms, and its marks are the means around their 10% and 90% points. Its count includes its share of the bonds, so a formally empty shell has one too.", "Energies are from the valence-band top, and states are counted down to −17 eV. A shell may have gaps between its marks, so its centre is a mean and needn't be a level. Weight in a distant band can pull a mark far out, and the centre too.", "The shares of the highest filled and the lowest empty state are means over any states that are degenerate with them. Those within 0.3 eV can differ, since a flatter band nearby can outweigh that state.", "The rest of the states lies in shells that aren't named, such as most elements' outer s, or in no orbital, as between the atoms. Most metals' empty p shells aren't projected on, so their neighbours' counts and shares take in part of that weight.", "The empty d shells of Ba and Ca are projected on for the shares, and not for the counts.", "The d shells of Ba and Ca are wide enough to take in part of the neighbours' states, so their weight in the filled states can be too high.", "These states are calculated without spin–orbit coupling, which would split Ba 5p and Se 4p.", "The remaining notes are on the crystal's structure and ground state.", "The gap in r²SCAN+rVV10 is typically 20 to 30% too narrow, by our tests."], "values": {"filled_shells": {"Ba 5p": {"electrons_per_atom": 6.0, "centre_eV": -12.08, "lower_mark_eV": -12.7, "upper_mark_eV": -10.8}, "Se 4p": {"electrons_per_atom": 5.4, "centre_eV": -1.21, "lower_mark_eV": -2.2, "upper_mark_eV": -0.6}}, "shares_within_0.3_eV_of_the_valence_band_top_percent": {"Se 4p": 93, "Ba 5d": 3, "Ca 3d": 2, "the rest": 2}, "shares_within_0.3_eV_of_the_conduction_band_bottom_percent": {"Ba 5d": 64, "Ca 3d": 30, "Se 4p": 3, "the rest": 3}, "shares_of_the_highest_filled_state_percent": {"Se 4p": 97, "the rest": 3}, "shares_of_the_lowest_empty_state_percent": {"Ba 5d": 65, "Ca 3d": 31, "Se 4p": 1, "the rest": 3}}, "structure": {"cell": {"a": 4.416, "c": 21.794}, "sites": [["Ba", "3a", 0, 0, 0], ["Ca", "3b", 0, 0, 0.5], ["Se", "6c", 0, 0, 0.241]], "relaxed_in": "r²SCAN+rVV10", "starting_structure": "a calculated one from the Alexandria database"}, "ground_state": {"method": "r²SCAN+rVV10", "program": "our DFT code", "energy_above_hull_meV_per_atom": 40, "magnetic_order": "none"}, "notes_on_the_results": {"notes": ["The highest energy at which Ba 5p holds most of the states is −11.87 eV, and the next band begins 0.20 eV above that."]}, "run_times": {"this_property": ["Our DFT code, r²SCAN+rVV10 single point with density of states, 2 runs (4 atoms, 7×7×7 k-mesh, 15×15×15 k-mesh for the density of states): 14 to 15 s each on 16 vCPUs.", "Of these, the runs added for the analysis of the shells (methods run: r²SCAN+rVV10) used 4.0 vCPU-minutes.", "Of these, the runs added for the analysis of the band edges (methods run: r²SCAN+rVV10) used 3.7 vCPU-minutes.", "A calculation may also rest on runs that weren't added for it."]}}